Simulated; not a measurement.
{"formula": "CsCe2CuSeS3", "space_group": "Cmcm", "property": "refractive index and optical absorption", "method": {"name": "r²SCAN+rVV10 by independent particles, moved to HSE06's gap, without excitons, local fields, phonons or spin–orbit coupling", "program": "dft", "known_error": "We have no test on magnets, and in our tests on 54 other crystals with direct gaps over 1.2 eV, it missed the refractive index measured below the gap by 3% on average."}, "notes": ["Spin–orbit coupling, which is left out, splits a partly filled f shell, and may change the gap and this spectrum markedly.", "The onsets share the error of HSE06's gap. We have no test on such magnets, and in our tests on 44 magnetic insulators of 3d metals HSE06 missed the measured gap by 0.7 eV on average.", "Coordinates of k are in the reciprocal axes of the conventional cell.", "The remaining notes are on the crystal's structure and ground state.", "r²SCAN leaves the 4f electron of trivalent Ce at the Fermi level, which can make an insulator a metal. A partly filled 4f shell has several states in r²SCAN, and a calculation can end in one that is up to 0.1 eV per atom above the lowest.", "Beside the open 4f shell of trivalent Ce, Eu or Yb, the gap in r²SCAN+rVV10 usually opens at the 4f levels, and was 4 to 8 times too narrow in our tests on five oxides.", "r²SCAN+rVV10 can choose the wrong magnetic order, or give one to a crystal that really has none."], "caution": "Some of these results are doubtful; see the notes after them.", "structure": {"cell": {"a": 4.181, "b": 14.632, "c": 14.129}, "sites": [["Cs", "4c", 0, 0.0999, 0.25], ["Ce", "8f", 0, 0.3609, 0.0611], ["Cu", "4c", 0, 0.8287, 0.25], ["Se", "4a", 0, 0, 0], ["S", "4c", 0, 0.4114, 0.25], ["S", "8f", 0, 0.2586, 0.6119]], "relaxed_in": "r²SCAN+rVV10", "starting_structure": "a calculated one from the Open Quantum Materials Database"}, "values": {"refractive_index_at_long_wavelengths": 2.28, "electronic_permittivity": 5.22, "refractive_index_at_589_nm": 2.41, "refractive_index_at_589_nm_by_polarisation": {"along a": 2.41, "along b": 2.34, "along c": 2.47}, "birefringence_at_long_wavelengths": 0.101, "birefringence_at_589_nm": 0.136, "abbe_number": null, "onset_of_direct_absorption_at_1_per_μm_eV": 2.55, "onset_above_band_gap_eV": 0.48, "onset_of_direct_absorption_at_10_per_μm_eV": 3.92, "direct_absorption_at_589_nm_per_μm": 0, "efficiency_of_an_ideal_solar_cell_0.5_μm_thick_by_direct_absorption_percent": 9.8}, "ground_state": {"method": "r²SCAN+rVV10", "program": "dft", "energy_above_hull_meV_per_atom": 0, "magnetic_order": "antiferromagnetic", "kind_of_order_is_decided_in_this_method": false}, "notes_on_the_results": {"notes": ["Every transition is moved up by 1.62 eV, which makes the least direct gap 2.11 eV, as in HSE06. The band gap in HSE06 is 2.07 eV, and without phonons nothing is absorbed between the two.", "The transition across r²SCAN+rVV10's least direct gap, at the zone-boundary point k = (0, 1, 0), is forbidden or nearly so: its Kane energy 2|p|²/m is under 0.01 eV. The first transition at that point whose mean Kane energy is 1 eV or more lies 2.35 eV higher.", "Direct absorption that is under 1 per μm, but can still matter in a thick piece, begins at the least direct gap of 2.11 eV.", "The polarisations' onsets lie close together: their spread, from where one reaches 1 per μm to where all do, is 0.05 eV.", "Up to 9 eV, the mean ε₂, smoothed by 0.1 eV, has a peak of 5.7 at 4.9 eV.", "The mean index rises by 0.1024 from 656 to 486 nm, for an Abbe number of 13.8, which doesn't count, since the crystal absorbs at or near those wavelengths.", "Sunlight (AM1.5G) offers 13.1 mA/cm² above the band gap of 2.07 eV, of which a film 500 nm thick on a mirror, with no reflection at its front, absorbs 6.1. With only the radiative loss of a perfect absorber with that gap, a film's efficiency would be 9.8%. That is as uncertain as the absorption near the edge.", "The shift exceeds the gap that it corrects, so the strength of the absorption near the edge is uncertain. Where that absorption is strong, the index is uncertain too, even at long wavelengths. In a magnet one shift for all transitions is crude, and those within an ion's own shell, which colour many such crystals, are missing. r²SCAN+rVV10 misplaces the f levels of Ce, so the transitions from or to them are unreliable.", "The remaining notes are on the crystal's structure and ground state.", "The magnetic order is undecided, since the lowest states are too close to rank with confidence.", "The gap depends on the order: in r²SCAN+rVV10 and on the same k-points, another state, with a net moment of 2.0 μB per formula unit, has a gap that is 0.13 eV narrower."]}, "run_times": {"this_property": ["HSE06 single point with band energies (16 atoms, 20 k-points, bands at 5 k-points, spin-polarised): 20 min on 16 vCPUs (Intel Xeon).", "r²SCAN+rVV10 single point with independent-particle optics, 2 runs (16 atoms, 96 k-points, spin-polarised): 3.4 min (1 k-point for the optics, 69 empty bands) and 32 min (126 empty bands, k·p interpolation between the k-points) on 16 vCPUs (Intel Xeon).", "Together these used 15 vCPU-hours."]}}